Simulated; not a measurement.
{"material": "Pm-3m HoMg(110) on P4/mmm CuAu(101)", "family": "joints between two conductors", "design": {"substrate": "CuAu", "film": "HoMg", "fit": 1}, "method": "One abrupt interface between two stoichiometric slabs in vacuum, at 0 K, with the film strained to the substrate. Each crystal was relaxed beforehand in r²SCAN+rVV10 in VASP. The learned potential PET-MAD ranked its faces and endings, and with D3 chose the arrangement, and but for a ferromagnet set the film's thinning and inner displacements and each slab's far face, which DFT holds as they are. r²SCAN+rVV10 in our DFT code (PAW, 480 eV, dipole correction) relaxed up to 6 Å on each side of the interface, and the same atoms of each slab alone, for up to three pairs of endings. The values are those of the pair with the highest work of separation less what its two cuts cost in the potential.", "check_against_measurements": {"summary": "The works were compared with published values for 30 pairs. The 6 pairs of solid elements, whose values rest on estimated surface energies, were 0.27 J/m² off (root mean square), but the 24 of a metal on a carbide, nitride or boride, mostly measured as liquid drops and then raised by 28% (the median by which the solid metals' calculated surface energies exceed their liquids' measured surface tensions), were 1.3 J/m² too high on average, and their differences hardly beat predicting none (1.15 against 1.26 J/m²). The work functions of 41 faces, nearly all of elements, were 0.31 eV off, and 0.11 eV too low on average. Works between other compounds, and the distance, are unchecked. About a fifth of the library was added after this comparison: most of its magnets, ordered alloys and semimetals, every crystal of over 24 atoms, and those with Pr, Nd or a noble gas.", "properties": {"work of separation": {"bar": "missed, with an error in a change of 1.18 J/m², against a bar of 0.45 and 1.44 for predicting no change", "least_change_taken_as_resolved": "1.45 J/m²"}, "contact potential": {"bar": "missed, with an error in a change of 0.41 eV, against a bar of 0.30 and 0.82 for predicting no change", "least_change_taken_as_resolved": "0.45 eV"}}}, "warnings": ["The 4f electrons of Ho are held in the core, as for a trivalent atom.", "Nothing tests whether the two crystals would react, or whether this interface could be grown. Other faces, endings or oxygen contents can give very different values."], "caution": "Some of these results are doubtful; see the notes after them.", "substrate": {"formula": "CuAu", "space_group": "P4/mmm", "face": "(101)", "cells_in_the_ending": 1, "outer_planes_before_relaxing": "CuAu, CuAu at 2.2 Å", "bare_work_function_eV": 5.05}, "film": {"formula": "HoMg", "space_group": "Pm-3m", "face": "(110)", "cells_in_the_ending": 1, "outer_planes_before_relaxing": "HoMg, HoMg at 2.7 Å", "bare_work_function_eV": 3.71}, "fit": "5 cells of HoMg(110) on 8 of CuAu(101), with [1-12] along [2-1-2], in 104.0 Å² and 146 atoms; the film is strained by +3.9% and +0.0% in the plane and −0.1% along its normal", "values": {"work_of_separation_J_per_m2": 2.91, "shortest_distance_across_A": 2.58, "contact_potential_eV": -1.34}, "standard_errors": {}, "definitions": {"work_of_separation_J_per_m2": "The energy to part the interface into two relaxed slabs, with the film still strained.", "shortest_distance_across_A": "The shortest distance between an atom of the substrate and one of the film.", "contact_potential_eV": "The film's work function less the substrate's, on the bare faces that join."}, "search": ["the learned potential PET-MAD, with D3's dispersion, relaxed 32 placings, and has a work of separation of 2.89 J/m² for this one", "CuAu ends, before relaxing and in one cell of its face, in CuAu, CuAu at 2.2 Å", "HoMg ends, before relaxing and in one cell of its face, in HoMg, HoMg at 2.7 Å", "the potential has no spin, and was given Y in place of Ho"], "other_endings": [], "bonding": "shortest distance across 2.58 Å (Mg–Au, the film's atom first); contacts within 1.17 times their covalent radii and 0.7 Å of both atoms' shortest: Mg–Au 8.7 per nm² at 2.58–3.13 Å, Mg–Cu 4.8 per nm² at 2.64–2.89 Å, Ho–Cu 7.7 per nm² at 2.67–3.10 Å, Ho–Au 11.5 per nm² at 2.76–3.27 Å", "structure": {"cell_A": [[2.898, 8.976, 0.0], [-11.592, 0.0, 0.0], [0.0, 0.0, 38.4]], "symbols": "Cu Au Cu Au Cu Au Cu Au Cu Au Cu Au Cu Au Cu Au Cu Au Cu Au Cu Au Cu Au Cu Au Cu Au Cu Au Cu Au Cu Au Cu Au Cu Au Cu Au Cu Au Cu Au Cu Au Cu Au Cu Au Cu Au Cu Au Cu Au Cu Au Cu Au Cu Au Cu Au Cu Au Cu Au Cu Au Cu Au Cu Au Cu Au Cu Au Cu Au Cu Au Cu Au Cu Au Cu Au Cu Au Cu Au Cu Au Cu Au Ho Mg Ho Mg Ho Mg Ho Mg Ho Mg Ho Mg Ho Mg Ho Mg Ho Mg Ho Mg Ho Mg Ho Mg Ho Mg Ho Mg Ho Mg Ho Mg Ho Mg Ho Mg Ho Mg Ho Mg Ho Mg Ho Mg Ho Mg Ho Mg Ho Mg", "substrate_atoms": 96, "positions_from_the_learned_potential_A": [[-8.69, 3.94, 7.17], [-7.25, 1.67, 7.08], [-8.7, 1.41, 9.3], [-7.24, 3.65, 9.37], [-8.69, 3.36, 11.54], [-7.24, 1.12, 11.54], [-8.67, 0.73, 13.74], [-7.2, 2.97, 13.73], [-8.7, 2.63, 15.87], [-7.29, 0.44, 16.05], [-6.36, 8.64, 18.12], [-7.06, 2.7, 18.26], [-8.69, 8.42, 7.17], [-7.25, 6.15, 7.08], [-8.7, 5.9, 9.3], [-7.24, 8.14, 9.37], [-8.69, 7.85, 11.54], [-7.24, 5.61, 11.54], [-8.65, 5.19, 13.72], [-7.24, 7.45, 13.75], [-8.68, 7.04, 16.01], [-7.11, 4.82, 15.87], [-8.91, 4.36, 17.63], [-7.35, 6.28, 18.27], [-5.8, 3.94, 7.17], [-4.35, 1.67, 7.08], [-5.8, 1.41, 9.3], [-4.35, 3.65, 9.37], [-5.8, 3.36, 11.54], [-4.35, 1.12, 11.54], [-5.81, 0.74, 13.77], [-4.3, 2.97, 13.79], [-5.69, 2.63, 16.0], [-4.29, 0.46, 15.92], [-5.69, 0.21, 18.09], [-4.2, 2.25, 18.43], [-5.8, 8.42, 7.17], [-4.35, 6.15, 7.08], [-5.8, 5.9, 9.3], [-4.35, 8.14, 9.37], [-5.8, 7.85, 11.54], [-4.35, 5.61, 11.54], [-5.73, 5.22, 13.72], [-4.34, 7.48, 13.79], [-5.84, 7.13, 15.98], [-4.26, 4.95, 15.99], [-5.28, 4.71, 18.35], [-4.36, 7.19, 18.2], [-2.9, 3.94, 7.17], [-1.45, 1.67, 7.08], [-2.9, 1.41, 9.3], [-1.45, 3.65, 9.37], [-2.9, 3.36, 11.54], [-1.45, 1.12, 11.54], [-2.87, 0.71, 13.71], [-1.47, 2.96, 13.79], [-2.82, 2.66, 16.13], [-1.43, 0.37, 15.91], [0.04, 8.88, 18.15], [-1.19, 1.92, 18.37], [-2.9, 8.42, 7.17], [-1.45, 6.15, 7.08], [-2.9, 5.9, 9.3], [-1.45, 8.14, 9.37], [-2.9, 7.85, 11.54], [-1.45, 5.61, 11.54], [-2.89, 5.23, 13.74], [-1.46, 7.48, 13.76], [-2.84, 7.2, 16.03], [-1.47, 4.93, 15.99], [-2.64, 4.37, 18.29], [-1.53, 6.78, 18.48], [-0.0, 3.94, 7.17], [-10.14, 1.67, 7.08], [-0.0, 1.41, 9.3], [-10.14, 3.65, 9.37], [0.0, 3.36, 11.54], [-10.14, 1.12, 11.54], [-0.03, 0.7, 13.69], [-10.17, 2.95, 13.71], [-0.0, 2.65, 16.02], [-10.19, 0.42, 15.86], [-8.75, 8.61, 18.07], [-9.87, 2.12, 18.28], [-0.0, 8.42, 7.17], [1.45, 6.15, 7.08], [-0.0, 5.9, 9.3], [1.45, 8.14, 9.37], [0.0, 7.85, 11.54], [1.45, 5.61, 11.54], [-0.1, 5.21, 13.65], [1.44, 7.41, 13.78], [-0.06, 7.17, 16.07], [1.31, 4.96, 15.71], [0.03, 4.2, 18.09], [1.31, 6.45, 18.31], [-2.48, 2.57, 31.14], [-1.61, 8.86, 31.32], [-5.09, 1.68, 28.64], [-1.9, 0.78, 28.55], [-2.48, 2.57, 25.91], [-1.61, 8.85, 25.91], [-5.1, 1.62, 23.25], [-1.88, 0.78, 23.3], [-2.49, 2.64, 20.75], [-1.6, 8.88, 20.44], [-7.7, 0.78, 31.14], [-6.83, 7.06, 31.32], [-7.41, 8.86, 28.64], [-4.21, 7.96, 28.55], [-7.7, 0.78, 25.91], [-6.83, 7.06, 25.91], [-7.41, 8.88, 23.26], [-4.26, 7.97, 23.15], [-7.74, 0.72, 20.26], [-6.78, 7.14, 20.64], [1.58, 7.96, 31.14], [-0.45, 5.27, 31.32], [-1.03, 7.06, 28.64], [-9.43, 6.16, 28.55], [1.57, 7.96, 25.91], [-0.45, 5.26, 25.91], [-1.04, 7.07, 23.23], [-9.41, 6.15, 23.17], [1.56, 8.08, 20.6], [-0.42, 5.3, 20.48], [-3.64, 6.16, 31.14], [-5.67, 3.47, 31.32], [-6.25, 5.27, 28.64], [-3.06, 4.37, 28.55], [-3.64, 6.16, 25.91], [-5.67, 3.47, 25.91], [-6.25, 5.22, 23.25], [-3.08, 4.37, 23.34], [-3.61, 6.03, 20.61], [-5.69, 3.34, 20.56], [-8.86, 4.37, 31.14], [-10.88, 1.68, 31.32], [0.12, 3.47, 28.64], [-8.27, 2.57, 28.55], [-8.86, 4.37, 25.91], [-10.89, 1.67, 25.91], [0.14, 3.51, 23.25], [-8.26, 2.55, 23.08], [-8.84, 4.38, 20.32], [-10.96, 1.67, 20.59]], "relaxed_positions_A": [[-8.69, 3.94, 7.17], [-7.25, 1.67, 7.08], [-8.7, 1.41, 9.3], [-7.24, 3.65, 9.37], [-8.69, 3.36, 11.54], [-7.24, 1.12, 11.54], [-8.66, 0.68, 13.74], [-7.2, 2.92, 13.76], [-8.68, 2.62, 15.9], [-7.25, 0.42, 16.02], [-6.36, 8.6, 18.18], [-7.07, 2.64, 18.28], [-8.69, 8.42, 7.17], [-7.25, 6.15, 7.08], [-8.7, 5.9, 9.3], [-7.24, 8.14, 9.37], [-8.69, 7.85, 11.54], [-7.24, 5.61, 11.54], [-8.65, 5.14, 13.69], [-7.23, 7.39, 13.78], [-8.67, 7.08, 16.06], [-7.13, 4.83, 15.86], [-8.91, 4.32, 17.68], [-7.35, 6.24, 18.3], [-5.8, 3.94, 7.17], [-4.35, 1.67, 7.08], [-5.8, 1.41, 9.3], [-4.35, 3.65, 9.37], [-5.8, 3.36, 11.54], [-4.35, 1.12, 11.54], [-5.8, 0.68, 13.76], [-4.3, 2.91, 13.82], [-5.7, 2.65, 16.03], [-4.28, 0.49, 15.91], [-5.66, 0.22, 18.11], [-4.2, 2.27, 18.45], [-5.8, 8.42, 7.17], [-4.35, 6.15, 7.08], [-5.8, 5.9, 9.3], [-4.35, 8.14, 9.37], [-5.8, 7.85, 11.54], [-4.35, 5.61, 11.54], [-5.72, 5.16, 13.71], [-4.33, 7.41, 13.83], [-5.84, 7.13, 16.04], [-4.26, 4.96, 15.98], [-5.28, 4.71, 18.36], [-4.32, 7.19, 18.24], [-2.9, 3.94, 7.17], [-1.45, 1.67, 7.08], [-2.9, 1.41, 9.3], [-1.45, 3.65, 9.37], [-2.9, 3.36, 11.54], [-1.45, 1.12, 11.54], [-2.86, 0.64, 13.7], [-1.46, 2.89, 13.83], [-2.82, 2.68, 16.16], [-1.42, 0.39, 15.91], [0.06, 8.9, 18.18], [-1.22, 1.98, 18.37], [-2.9, 8.42, 7.17], [-1.45, 6.15, 7.08], [-2.9, 5.9, 9.3], [-1.45, 8.14, 9.37], [-2.9, 7.85, 11.54], [-1.45, 5.61, 11.54], [-2.88, 5.16, 13.73], [-1.45, 7.43, 13.8], [-2.8, 7.2, 16.08], [-1.45, 4.93, 15.99], [-2.67, 4.4, 18.32], [-1.5, 6.77, 18.52], [-0.0, 3.94, 7.17], [-10.14, 1.67, 7.08], [-0.0, 1.41, 9.3], [-10.14, 3.65, 9.37], [0.0, 3.36, 11.54], [-10.14, 1.12, 11.54], [-0.02, 0.64, 13.69], [-10.16, 2.9, 13.75], [0.03, 2.66, 16.04], [-10.16, 0.41, 15.88], [-8.75, 8.67, 18.12], [-9.88, 2.06, 18.28], [-0.0, 8.42, 7.17], [1.45, 6.15, 7.08], [-0.0, 5.9, 9.3], [1.45, 8.14, 9.37], [0.0, 7.85, 11.54], [1.45, 5.61, 11.54], [-0.1, 5.14, 13.64], [1.44, 7.35, 13.82], [-0.05, 7.19, 16.13], [1.34, 4.97, 15.71], [0.07, 4.23, 18.09], [1.37, 6.47, 18.32], [-2.48, 2.56, 31.09], [-1.6, 8.85, 31.28], [-5.09, 1.67, 28.59], [-1.89, 0.77, 28.5], [-2.48, 2.56, 25.86], [-1.61, 8.84, 25.86], [-5.07, 1.62, 23.24], [-1.88, 0.78, 23.29], [-2.51, 2.62, 20.75], [-1.61, 8.86, 20.46], [-7.69, 0.77, 31.09], [-6.82, 7.06, 31.28], [-7.4, 8.85, 28.59], [-4.21, 7.95, 28.5], [-7.69, 0.77, 25.86], [-6.83, 7.05, 25.86], [-7.42, 8.86, 23.25], [-4.25, 7.97, 23.14], [-7.72, 0.7, 20.27], [-6.78, 7.13, 20.64], [1.58, 7.95, 31.09], [-0.45, 5.26, 31.28], [-1.03, 7.05, 28.59], [-9.43, 6.15, 28.5], [1.58, 7.95, 25.86], [-0.45, 5.25, 25.86], [-1.03, 7.06, 23.22], [-9.41, 6.14, 23.16], [1.54, 8.05, 20.62], [-0.41, 5.27, 20.5], [-3.64, 6.15, 31.09], [-5.66, 3.46, 31.28], [-6.25, 5.26, 28.59], [-3.05, 4.36, 28.5], [-3.64, 6.15, 25.86], [-5.67, 3.46, 25.86], [-6.24, 5.22, 23.22], [-3.06, 4.36, 23.33], [-3.61, 6.01, 20.63], [-5.71, 3.34, 20.58], [-8.85, 4.36, 31.09], [-10.88, 1.67, 31.28], [0.13, 3.46, 28.59], [-8.27, 2.56, 28.5], [-8.85, 4.36, 25.86], [-10.88, 1.66, 25.86], [0.13, 3.5, 23.24], [-8.26, 2.54, 23.08], [-8.84, 4.38, 20.34], [-10.97, 1.65, 20.58]], "largest_force_eV_per_A": 0.017}, "notes_on_the_results": {"known_limit": "Where our DFT code holds a lanthanide's 4f shell in the core, it uses pslibrary's PAW files with an added f projector. That projector was set by agreement with VASP, so a repeat in VASP isn't wholly independent. "}, "run_times": ["structure search with the learned potential PET-MAD and D3 (146 atoms): 178 s on 16 vCPUs (AMD EPYC).", "r²SCAN+rVV10 relaxation of a slab in our DFT code, 3 runs (50 to 146 atoms): 129 to 496 s each on 16 vCPUs (AMD EPYC, Intel Xeon).", "r²SCAN+rVV10 single point of a slab in our DFT code, 3 runs (50 to 146 atoms): 120 to 849 s each on 16 vCPUs (AMD EPYC, Intel Xeon)."]}